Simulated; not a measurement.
{"formula": "SrCoGa6", "space_group": "P4/mmm", "property": "electric field gradients and quadrupole couplings", "method": {"name": "r²SCAN", "program": "dft", "known_error": "In our tests on 74 crystals, 83 quadrupole couplings of various elements lay typically 10% from the measured ones, and within 25% four times in five, though small ones can be far off."}, "notes": ["The gradients are for atoms at rest. Vzz is the tensor's principal value of largest size. A coupling is the size of eQVzz/h, for the isotope's tabulated quadrupole moment Q (Stone, IAEA, INDC(NDS)-0833, 2021). A site's number counts its element's sites in the structure's order.", "The remaining notes are on the crystal's structure and ground state.", "r²SCAN puts the magnetic metals Cr, Fe and Co too low in energy beside many of their compounds, so one that has been made can seem unstable, most of all where that element is among its competing phases."], "caution": "Some of these results are doubtful; see the notes after them.", "structure": {"cell": {"a": 4.215, "c": 8.201}, "sites": [["Sr", "1a", 0, 0, 0], ["Co", "1b", 0, 0, 0.5], ["Ga", "2h", 0.5, 0.5, 0.1514], ["Ga", "4i", 0, 0.5, 0.3422]], "relaxed_in": "r²SCAN", "starting_structure": "a calculated one from the Alexandria database"}, "values": {"sites": {"Sr": {"Vzz_1e21_V_per_m2": 3.96, "asymmetry": 0.0, "isotope": "87Sr", "quadrupole_coupling_size_MHz": 29.2, "highest_NQR_line_MHz": 4.86}, "Co": {"Vzz_1e21_V_per_m2": -0.67, "asymmetry": 0.0, "isotope": "59Co", "quadrupole_coupling_size_MHz": 6.79, "highest_NQR_line_MHz": 1.45}, "Ga1": {"Vzz_1e21_V_per_m2": -1.75, "asymmetry": 0.0, "Vzz_axis": "along c (towards a neighbouring Ga)", "isotope": "69Ga", "quadrupole_coupling_size_MHz": 7.25, "highest_NQR_line_MHz": 3.63}, "Ga2": {"Vzz_1e21_V_per_m2": 7.11, "asymmetry": 0.16, "Vzz_axis": "at right angles to c", "isotope": "69Ga", "quadrupole_coupling_size_MHz": 29.4, "highest_NQR_line_MHz": 14.8}}}, "ground_state": {"method": "r²SCAN", "program": "dft", "energy_above_hull_meV_per_atom": 60, "magnetic_order": "none"}, "notes_on_the_results": {"notes": ["By Löwdin's projections, Ga1's p orbital along the axis of Vzz holds 0.74 electrons, and the two across it 0.73 each on average; Ga2's p orbital along the axis of Vzz holds 0.58 electrons, and the two across it 0.73 each on average. These counts move charge from anions to cations, so they compare only between sites with like neighbours, and to about 0.03 electron. In our tests an imbalance of under 0.2 electron followed the gradient poorly.", "At Sr and Co, a coarser mesh of k-points may change the gradient by up to a quarter, or by 0.04 × 10²¹ V/m² where it is small."]}, "run_times": {"this_property": ["r²SCAN single point with electric field gradients (8 atoms, 2,700 k-points): 22 s on 16 vCPUs (AMD EPYC).", "r²SCAN single point with electric field gradients (8 atoms, 1,280 k-points): 16 s on 4 vCPUs (AMD EPYC).", "r²SCAN single point (8 atoms, 576 k-points): 19 s on 4 vCPUs (AMD EPYC).", "Together these used 8.2 vCPU-minutes."]}}